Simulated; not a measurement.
{"formula": "PdSe2", "space_group": "Pa-3", "property": "shifts of the vibrations at Γ with pressure", "method": {"name": "harmonic modes at Γ, from force constants by perturbation theory in r²SCAN, in cells with 2% less and more volume, with the shape and atoms relaxed", "program": "The DFT code, with our own scripts for the modes and their slopes", "known_error": "In our only test on a metal, Sb, the slope was nearly twice the measured one, while in 14 insulators without moments, half of 62 measured slopes, all under 10 cm⁻¹ per GPa, were met within 0.4."}, "notes": ["A Grüneisen parameter is −d ln ν/d ln V, and a slope is that times the frequency over the bulk modulus, both at zero pressure and 0 K.", "In our tests, two codes' Grüneisen parameters differed by up to 0.15 for lines above 170 cm⁻¹, and mostly by up to 0.4 for those from 90 to 150, and none under 90 was compared. For a line near 90 cm⁻¹ that pressure softens fast, they were −5.9 and −4.4.", "In our tests on 20 non-magnetic metals in r²SCAN, 1.5 times the k-points along each axis changed the highest line's Grüneisen parameter by 3% or less in 18, and by 10 and 14% in the other two.", "The k-points can move a metal's low modes far: in our tests a denser mesh raised one by half in one metal, and made a large imaginary one real in another."], "caution": "Some of these results are doubtful; see the notes after them.", "structure": {"cell": {"a": 6.237}, "sites": [["Pd", "4a", 0, 0, 0], ["Se", "8c", 0.3893, 0.3893, 0.3893]], "relaxed_in": "r²SCAN", "starting_structure": "a calculated one from the Materials Cloud three-dimensional crystals database, as copied in the data set Massive Atomic Diversity"}, "values": {"highest_mode_slope_cm-1_per_GPa": 1.0, "highest_mode_gruneisen_parameter": 0.38, "least_gruneisen_parameter_of_modes_from_50_cm-1": -1.5, "modes": [{"frequency_cm-1": 72, "symmetry": "Tu", "allowed_in": "infrared", "gruneisen_parameter": -0.7, "slope_cm-1_per_GPa": -0.6, "kinetic_energy_and_motion": "Se 50%, Pd 50%"}, {"frequency_cm-1": 82, "symmetry": "Eu", "allowed_in": "neither Raman nor infrared", "gruneisen_parameter": -0.2, "slope_cm-1_per_GPa": -0.2, "kinetic_energy_and_motion": "Pd 58%, Se 42%"}, {"frequency_cm-1": 84, "symmetry": "Au", "allowed_in": "neither Raman nor infrared", "gruneisen_parameter": 0.7, "slope_cm-1_per_GPa": 0.6, "kinetic_energy_and_motion": "Se 60%, Pd 40%"}, {"frequency_cm-1": 92, "symmetry": "Tu", "allowed_in": "infrared", "gruneisen_parameter": -1.5, "slope_cm-1_per_GPa": -1.5, "kinetic_energy_and_motion": "Pd 55%, Se 45%"}, {"frequency_cm-1": 124, "symmetry": "Tg", "allowed_in": "Raman", "gruneisen_parameter": 1.7, "slope_cm-1_per_GPa": 2.3, "kinetic_energy_and_motion": "Se 100%"}, {"frequency_cm-1": 134, "symmetry": "Eg", "allowed_in": "Raman", "gruneisen_parameter": 1.7, "slope_cm-1_per_GPa": 2.5, "kinetic_energy_and_motion": "Se 100%"}, {"frequency_cm-1": 136, "symmetry": "Tu", "allowed_in": "infrared", "gruneisen_parameter": 2.2, "slope_cm-1_per_GPa": 3.3, "kinetic_energy_and_motion": "Pd 77%, Se 23%"}, {"frequency_cm-1": 138, "symmetry": "Au", "allowed_in": "neither Raman nor infrared", "gruneisen_parameter": 1.7, "slope_cm-1_per_GPa": 2.5, "kinetic_energy_and_motion": "Pd 60%, Se 40%"}, {"frequency_cm-1": 140, "symmetry": "Tu", "allowed_in": "infrared", "gruneisen_parameter": 2.9, "slope_cm-1_per_GPa": 4.4, "kinetic_energy_and_motion": "Pd 52%, Se 48%"}, {"frequency_cm-1": 159, "symmetry": "Eu", "allowed_in": "neither Raman nor infrared", "gruneisen_parameter": 3.0, "slope_cm-1_per_GPa": 5.3, "kinetic_energy_and_motion": "Se 58%, Pd 42%"}, {"frequency_cm-1": 168, "symmetry": "Tg", "allowed_in": "Raman", "gruneisen_parameter": 1.7, "slope_cm-1_per_GPa": 3.1, "kinetic_energy_and_motion": "Se 100%"}, {"frequency_cm-1": 169, "symmetry": "Tu", "allowed_in": "infrared", "gruneisen_parameter": 2.8, "slope_cm-1_per_GPa": 5.1, "kinetic_energy_and_motion": "Se 74%, Pd 26%"}, {"frequency_cm-1": 214, "symmetry": "Ag", "allowed_in": "Raman", "gruneisen_parameter": 0.1, "slope_cm-1_per_GPa": 0.2, "kinetic_energy_and_motion": "Se 100%; stretches Se–Se"}, {"frequency_cm-1": 230, "symmetry": "Tg", "allowed_in": "Raman", "gruneisen_parameter": 0.38, "slope_cm-1_per_GPa": 1.0, "kinetic_energy_and_motion": "Se 100%; stretches Se–Se"}], "bulk_modulus_GPa": 92}, "ground_state": {"method": "r²SCAN", "program": "dft", "energy_above_hull_meV_per_atom": 43, "magnetic_order": "none"}, "notes_on_the_results": {"notes": ["If it's really a metal, free electrons largely hide the infrared lines.", "A separate calculation of its harmonic spectrum, by frozen waves, found no imaginary mode at its own wavevectors.", "The remaining notes are on the crystal's structure and ground state.", "The crystal lies 43 meV per atom above another structure of this formula, a measured one (COD 1539273) in space group Pbca."]}, "run_times": {"this_property": ["r²SCAN relaxation in a fixed cell, 3 runs (12 atoms, 432 k-points): from 9 s (2 steps) to 12 s (1 step) on 16 vCPUs (AMD EPYC), summing to 31 s.", "r²SCAN DFPT Γ-point phonons with their ground state, 3 runs (12 atoms, 432 k-points): 11 to 12 min each on 16 vCPUs (AMD EPYC), summing to 36 min.", "Together these used 9.6 vCPU-hours."]}}